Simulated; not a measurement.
{"formula": "BaZn3Ga4", "space_group": "P4/mmm", "property": "optical response and colour of a metal", "method": {"name": "r²SCAN", "program": "dft", "known_error": "In our tests on 21 metals, its reflectance near 633 nm missed the measured one by 4 percentage points in the median, but by 19 to 28 in copper, TiN and AuAl₂, and in an earlier test by 38 in VN."}, "notes": ["The spectrum is that of independent particles, without local fields or spin–orbit coupling. The free electrons' damping isn't calculated, but taken as 0.1 eV. The transitions between bands are smeared by 0.1 eV, and their lifetimes, which would smooth peaks and dips, are left out.", "A reflectance is a flat surface's at normal incidence, and the colour is that of its mirror reflection in daylight. They and ε are means over polarisations. The film is free-standing and has that mean ε, and the sunlight is AM1.5G. The sphere is far smaller than the wavelength, and a value for a range is a mean over photon energy. The dip is the lowest clear local minimum from 390 to 750 nm, and its place is only rough.", "The lowest plasmon is taken as the first energy at which ε₁ rises through zero with an ε₂ under 2, or under 5 if that zero is sharp. The strongest peak of energy loss can lie far higher. Over 8 eV ε₁ often grazes zero, so the plasmon can be many eV wide, and another zero could have counted. Its energy hasn't been tested against measurement."], "values": {"unscreened_plasma_energy_of_free_electrons_eV": 5.59, "least_unscreened_plasma_energy_over_polarisations_eV": 3.23, "polarisation_of_plasmon_and_onset": "across c", "lowest_plasmon_eV": 11.92, "interband_onset_eV": null, "reflectance_percent": {"450 nm": 64, "550 nm": 62, "633 nm": 61, "650 nm": 62}, "permittivity_at_633_nm": {"ε1": -6.0, "ε2": 17}, "dip_in_reflectance": {"wavelength_nm": 600, "reflectance_percent": 59}, "interband_ε2": {"0.5 eV": 87, "0.75 eV": 49, "1 eV": 42, "1.25 eV": 33, "1.5 eV": 23, "2 eV": 17, "3 eV": 16, "5 eV": 4.3}, "plasmonic_quality_−ε1/ε2_at_633_nm": 0.35, "colour_CIELAB": {"L*": 83, "a*": -1, "b*": -3, "C*": 3}, "sunlight_absorbed_by_an_opaque_piece_percent": 31, "daylight_through_a_10_nm_film_percent": 21, "width_of_hyperbolic_range_eV": 0.0, "absorption_of_a_small_sphere_in_water_um2_per_um3": {"400 to 700 nm": 12, "700 to 1350 nm": 3.6}, "mean_interband_ε2_from_800_to_2500_nm": 43}, "structure": {"cell": {"a": 4.445, "c": 8.171}, "sites": [["Ba", "1a", 0, 0, 0], ["Zn", "1b", 0, 0, 0.5], ["Zn", "2h", 0.5, 0.5, 0.1581], ["Ga", "4i", 0, 0.5, 0.3311]], "relaxed_in": "r²SCAN", "starting_structure": "a calculated one from the Alexandria database"}, "ground_state": {"method": "r²SCAN", "program": "dft", "energy_above_hull_meV_per_atom": 87, "magnetic_order": "none"}, "notes_on_the_results": {"notes": ["The free electrons' plasma energy is 5.59 eV (6.4 across c and 3.2 along c). The plasmon is given for light polarised across c, where the crystal conducts best. With the transitions between bands, the lowest plasmon lies at 11.92 eV, where that polarisation's ε₁ rises through zero and ε₂, with the free electrons' part, is 0.52.", "Up to 8 eV, the mean ε₂ of the transitions between bands has a local peak of 21 at 2.3 eV. For light polarised across c, the ε₂ of the transitions between bands is already over 1 at 0.3 eV, the lowest energy that is looked at, so no onset is given. A clear window, in which it stays under 1 just above the plasmon, is looked for only where the plasmon lies under 5 eV.", "At 633 nm, by axis, ε is −13 + 18i across c and 8.2 + 16i along c. Depending on the polarisation, it reflects 69% across c and 44% along c, a contrast of 24 points by the unrounded values.", "The absorption of a small sphere of it in water has no strong, clear peak between 0.5 and 5 eV, but rises to 93 μm² per μm³ by 5 eV. The sphere's plasmon needs ε₁ near −3.5 and a small ε₂.", "From 0.73 eV to 2.69 eV, ε₁ is negative for one polarisation and positive for another. But to count as hyperbolic it has to be larger in size than ε₂ in both, and no such range is 0.05 eV wide. Within that stretch it comes nearest at 2.04 eV, where ε is −11 + 18i across c and 11 + 17i along c."]}, "run_times": {"this_property": ["r²SCAN single point with independent-particle optics (8 atoms, 384 k-points, 192-point k-mesh for the optics, 102 bands, k·p interpolation between the k-points): 76 s on 4 vCPUs (Intel Xeon)."]}}